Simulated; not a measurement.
{"formula": "AgAu5Sn6", "space_group": "C2/m", "property": "plasma frequency and Fermi velocity", "method": {"name": "r²SCAN", "program": "The DFT code and BoltzTraP2 26.3.1", "known_error": "In our tests on 28 metals, its plasma frequencies missed the measured ones by 13% in the median and were mostly too high, most of all in the magnets Fe and FeSn, at 1.7 and 2.6 times the measured."}, "notes": ["BoltzTraP2 interpolated the bands from 13108 irreducible k-points. The sums over the Fermi surface are at 300 K, without spin–orbit coupling. The plasma frequency is Drude's, unscreened. All electrons are taken to have one mean free path λ, which isn't calculated. Correlations that make electrons heavier are left out."], "values": {"plasma_frequency_eV": 7.39, "rms_fermi_velocity_1e5_m_per_s": 10.9, "resistivity_times_mean_free_path_1e-16_ohm_m2": 10.3, "lowest_plasma_frequency_eV": 7.0, "highest_plasma_frequency_eV": 7.95, "resistivity_times_mean_free_path_along_best_axis_1e-16_ohm_m2": 9.03, "resistivity_times_mean_free_path_along_worst_axis_1e-16_ohm_m2": 11.3}, "structure": {"cell": {"a": 7.968, "b": 11.078, "c": 6.378, "beta": 105.56}, "sites": [["Ag", "2a", 0, 0, 0], ["Au", "2d", 0, 0.5, 0.5], ["Au", "4g", 0, 0.3178, 0], ["Au", "4h", 0, 0.1462, 0.5], ["Sn", "4i", 0.271, 0, 0.7706], ["Sn", "8j", 0.2364, 0.3268, 0.732]], "relaxed_in": "r²SCAN", "starting_structure": "a calculated one from the Alexandria database"}, "ground_state": {"method": "r²SCAN", "program": "dft", "energy_above_hull_meV_per_atom": 81, "magnetic_order": "none"}, "notes_on_the_results": {"notes": ["The plasma frequency is 7.95 eV at 8° from the normal to the ab plane, 7.19 along b and 7.00 at 8° from a, with a root mean square of 7.39. On their own k-mesh, these sums have 0.40 states per eV and atom at the Fermi level.", "The resistivity times λ is 9.03 × 10⁻¹⁶ Ω m² at 7° from the normal to the ab plane, 10.9 along b and 11.3 at 7° from a, with a harmonic mean of 10.3."]}, "run_times": {"this_property": ["r²SCAN single point with band energies, 29 runs (12 atoms, 160 k-points): from 11 s (bands at 84 k-points) to 94 s (bands at 937 k-points) on 16 vCPUs, summing to 22 min.", "BoltzTraP2, band interpolation and Boltzmann transport, 4 runs (12 atoms, 7 bands): from 11 s (84 irreducible k-points) to 21 s (1,642 irreducible k-points) on 4 vCPUs (AMD EPYC), summing to 61 s.", "BoltzTraP2, band interpolation and Boltzmann transport, 2 runs (12 atoms, 7 bands): 62 s (4,513 irreducible k-points) and 7.9 min (13,108 irreducible k-points) on 32 vCPUs (AMD EPYC).", "Together these used 11 vCPU-hours."]}}